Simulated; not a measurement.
{"formula": "NiCu", "space_group": "Pnma", "property": "Bader charges", "method": {"name": "r²SCAN, with Bader's analysis of the density", "program": "our DFT code", "known_error": "In our tests on over 100 crystals, our DFT code's and VASP's mean charges of an element differed by 0.01 e in the median, and by about 0.3 e at most, in perchlorates, where our DFT code's match a calculation with all the electrons."}, "notes": ["A Bader charge is not an oxidation state: in a salt it's usually smaller, and in an alloy it also counts how the atoms share the space.", "Our own script averages the atoms' charges, and gives any maximum of the density on a bond between two like atoms of a non-metal or metalloid to those atoms.", "Electrons between the atoms, as in an electride, count as an atom's unless the density has a maximum there.", "The remaining notes are on the crystal's structure and ground state.", "r²SCAN can give a metal moments that are too large, or that the real one lacks, and can choose the wrong order."], "caution": "The crystal's structure or ground state is in some doubt; see the notes after the results.", "values": {"mean_charges_e": {"Ni": -0.02, "Cu": 0.02}, "mean_basin_volumes_Å3": {"Ni": 11.1, "Cu": 10.8}}, "structure": {"cell": {"a": 4.276, "b": 4.096, "c": 5.002}, "sites": [["Ni", "4c", 0.0765, 0.25, 0.1252], ["Cu", "4c", 0.0804, 0.25, 0.6253]], "relaxed_in": "r²SCAN", "starting_structure": "a calculated one from the Alexandria database"}, "ground_state": {"method": "r²SCAN", "program": "our DFT code", "energy_above_hull_meV_per_atom": 79, "magnetic_order": "ferromagnetic", "kind_of_order_is_decided_in_this_method": false}, "notes_on_the_results": {"notes": ["The remaining notes are on the crystal's structure and ground state.", "Another structure of this formula, one from the Materials Project in space group R-3m, lies 40 meV per atom below the crystal.", "The magnetic order is undecided, since the lowest states are too close to rank with confidence."]}, "run_times": {"this_property": ["Our DFT code, r²SCAN single point with Bader charges (8 atoms, 1,008 k-points, spin-polarised): 40 s on 16 vCPUs (AMD EPYC)."]}}